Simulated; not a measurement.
{"formula": "In2SnO5", "space_group": "Cmcm", "property": "point defect", "of": {"defect": "Zr on In's site"}, "method": {"name": "r²SCAN supercell at one k-point, searched from several starting structures in PBEsol, corrected for its size, and set against HSE06's band edges", "program": "VASP 6.6.1, with our DFT code for the band edges and the permittivity, and pydefect 0.10.1 for the correction"}, "notes": ["Charges from +1 to −1 were calculated, in a supercell of 80 atoms whose images lie 10.5 Å apart. There, at one mean-value k-point, away from Γ, VASP relaxed ten defect structures with PBEsol, and then, with r²SCAN, the best at each charge that the defect held. A relaxation stops, often at its first step in the second functional, once it is predicted to gain under 4 meV more in the first or 8 meV in the second, and that gain is counted. One that runs out of steps may have up to 50 meV left. The size correction (after Kumagai and Oba) uses a static permittivity of 8.4 to 12.8 by axis.", "The remaining notes are on the crystal's structure and ground state.", "The gap of an oxide of Zn, Cd, In or tetravalent Sn in r²SCAN is often half the real one."], "caution": "Some of these results are doubtful; see the notes after them.", "values": {"host_band_gap_eV": 2.92, "stable_charges": [1, 0], "transition_levels": [{"charges": "+1/0", "above_valence_band_eV": 2.89, "below_conduction_band_eV": 0.03, "kind": "shallow donor"}], "formation_energy_with_fermi_level_at_valence_band_top_eV": {"+1": -2.96, "0": -0.07}, "formation_energy_with_fermi_level_in_mid_gap_eV": -1.5, "growth_for_these_energies": {"favours_the_defect": "most", "chemical_potentials_from_elements_at_0_K_eV": {"Zr": -5.62, "In": -0.42}, "in_equilibrium_with": ["the phases into which the crystal would decompose, in its place", "elemental Sn", "solid In₂O₃ from the Materials Project", "solid SnO₂ from the Materials Project", "solid ZrO₂ from the Materials Project"]}}, "structure": {"cell": {"a": 4.019, "b": 10.726, "c": 10.5}, "sites": [["Sn", "4c", 0, 0.182, 0.25], ["In", "8f", 0, 0.1379, 0.5668], ["O", "4c", 0, 0.7451, 0.25], ["O", "8f", 0, 0.0503, 0.1158], ["O", "8f", 0, 0.2995, 0.0866]], "relaxed_in": "r²SCAN", "starting_structure": "a guess, made by putting other elements into a known structure and scaling its cell"}, "ground_state": {"method": "r²SCAN", "program": "our DFT code", "energy_above_hull_meV_per_atom": 58, "magnetic_order": "none"}, "notes_on_the_results": {"notes": ["Aligned by the mean electrostatic potential, HSE06's valence-band top lies 0.70 eV below r²SCAN's, and its conduction-band bottom 0.23 eV above r²SCAN's, whose gap is 2.00 eV with the supercell's settings. These values leave out spin–orbit coupling, which hardly changes the ground state's gap. Unless it is said below, a deep level stays put while those edges move, so its depth changes by that edge's shift.", "The level (+1/0) is shallow: no deeper state of its electron was found by a search that began in PBEsol, and a hydrogen-like model with a calculated band mass of 0.24 free-electron masses binds it by roughly 0.031 eV.", "At a charge of +1, it has 6 O at 2.01 to 2.28 Å, where In had 6 O at 2.08 to 2.37 Å.", "These energies put the crystal 58 meV per atom above its competing phases of other formulas, so it is taken as level with them, which narrows the chemical potentials' range or fixes them.", "Where Zr has a partly filled d or f shell, its levels are less sure, since r²SCAN misplaces such a shell. At a charge of −1 the extra electrons spread widely from each of the search's usual starting structures that settled in PBEsol, whose conduction band lies too low. So four distorted starting structures were relaxed again at a k-point where that band lies 1.27 eV higher. None gave a settled structure with those electrons localised in the gap. A DX centre isn't ruled out.", "O₂ is taken as no richer than at 1000 K and 1 bar, and all else is at 0 K. No growth is in equilibrium with so unstable a crystal. Its own atoms' chemical potentials are on average 0.06 eV higher than those that are used, and one element's may be many times that, which would shift the formation energies, but not the levels. When neutral it costs about nothing, so it mixes freely with the host.", "Only the nearest neighbours are listed, so longer bonds may be left out. HSE06 often makes so wide a gap too narrow, by a few tenths of an eV or, in the widest, by over 2 eV, so levels may lie further from one edge or both than is given, and one just inside the true gap may be missed. The edges' error also passes into the formation energies of charged states, and of those with a shallow or localised carrier."], "on_the_method": {"known_error": "Twenty donors' levels were 0.15 eV from measured ones on average, but the seven deeper than 0.1 eV were 0.4 off and the worst 1.4; formation energies were 0.5 eV off for Schottky and Frenkel pairs, nearly all in halides, and a like calculation of neutral oxygen vacancies was 0.8 eV off."}}, "run_times": {"this_property": ["Our DFT code, r²SCAN single point (16 atoms, 48 k-points): 8 s on 4 vCPUs (AMD EPYC).", "Our DFT code, HSE06 single point with band energies (16 atoms, 81 k-points, bands at 3 k-points): 2.0 min on 16 vCPUs (AMD EPYC).", "Our DFT code, r²SCAN single point with band energies (16 atoms, 96 k-points, bands at 4 k-points): 9 s on 4 vCPUs (AMD EPYC).", "Our DFT code, r²SCAN DFPT Γ-point phonons, permittivity and Born charges with their ground state (16 atoms, 80 k-points, further k-points of its own for the field's response): 72 s on 16 vCPUs (AMD EPYC).", "pydefect, finite-size charge corrections, 9 runs: 2 to 3 s each on 4 vCPUs (AMD EPYC), summing to 23 s.", "Its runs, timed or not, include those on the perfect crystal, and any on an element, but not those behind its hull of competing phases."]}}